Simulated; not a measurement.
{"formula": "Y3WB7", "space_group": "Cmcm", "property": "plasma frequency and Fermi velocity", "method": {"name": "r²SCAN", "program": "The DFT code and BoltzTraP2 26.3.1", "known_error": "In our tests on 28 metals, its plasma frequencies missed the measured ones by 13% in the median and were mostly too high, most of all in the magnets Fe and FeSn, at 1.7 and 2.6 times the measured."}, "notes": ["BoltzTraP2 interpolated the bands from 995 irreducible k-points. The sums over the Fermi surface are at 300 K, without spin–orbit coupling. The plasma frequency is Drude's, unscreened. All electrons are taken to have one mean free path λ, which isn't calculated. Correlations that make electrons heavier are left out."], "caution": "Some of these results are doubtful; see the notes after them.", "values": {"plasma_frequency_eV": 1.47, "rms_fermi_velocity_1e5_m_per_s": 2.9, "resistivity_times_mean_free_path_1e-16_ohm_m2": 72.2, "lowest_plasma_frequency_eV": 1.32, "highest_plasma_frequency_eV": 1.71, "resistivity_times_mean_free_path_along_best_axis_1e-16_ohm_m2": 54.6, "resistivity_times_mean_free_path_along_worst_axis_1e-16_ohm_m2": 87.7}, "structure": {"cell": {"a": 3.468, "b": 15.998, "c": 9.484}, "sites": [["Y", "4c", 0, 0.2436, 0.25], ["Y", "8f", 0, 0.1066, 0.5602], ["W", "4c", 0, 0.0536, 0.25], ["B", "4c", 0, 0.4563, 0.25], ["B", "8f", 0, 0.2724, 0.5338], ["B", "8f", 0, 0.3655, 0.6474], ["B", "8f", 0, 0.4802, 0.5924]], "relaxed_in": "r²SCAN", "starting_structure": "a measured one from the Crystallography Open Database"}, "ground_state": {"method": "r²SCAN", "program": "dft", "energy_above_hull_meV_per_atom": 0, "magnetic_order": "none"}, "notes_on_the_results": {"notes": ["The plasma frequency is 1.71 eV along a, 1.34 along b and 1.32 along c, with a root mean square of 1.47.", "The resistivity times λ is 54.6 × 10⁻¹⁶ Ω m² along a, 84.3 along b and 87.7 along c, with a harmonic mean of 72.2.", "In this method it has few carriers, whose number rests on a slight overlap of the bands, so these figures are only rough."]}, "run_times": {"this_property": ["r²SCAN single point with band energies, 7 runs (22 atoms, 192 k-points): from 9 s (bands at 64 k-points) to 46 s (bands at 995 k-points) on 16 vCPUs (AMD EPYC), summing to 2.9 min.", "BoltzTraP2, band interpolation and Boltzmann transport, 4 runs (22 atoms): from 2 s (4 bands, 64 irreducible k-points) to 6 s (5 bands, 995 irreducible k-points) on 4 vCPUs (Intel Xeon), summing to 13 s.", "Together these used 47 vCPU-minutes."]}}